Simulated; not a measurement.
{"formula": "Mn4Ni15Pd", "space_group": "P4/mmm", "property": "magnetocrystalline anisotropy and orbital moments", "method": {"name": "r²SCAN with spin–orbit coupling, in the projected form, by second variation, summed by tetrahedra", "program": "dft", "known_error": "On 20 ferromagnetic metals in our tests, given their measured structures and orders, it had the measured easy direction for 16 and the anisotropy constant within a factor of two for 10, but another order can reverse its sign. r²SCAN has no unique form for spins that can tilt. On 60 random magnets with small cells, in the DFT code but with smearing, older PAW data and coarser k-meshes, the spin–orbit part in its multicollinear form, which we trust less, differed from the projected form's by a median of 21%, and had the other sign for 6. In the projected form, second variation came within 10% of self-consistent runs for 56 of the 58 of those that had both."}, "notes": ["The anisotropy is for 0 K, and includes the dipolar energy. We haven't tested the orbital moments against measurements.", "An element's sites are numbered as they come in the structure.", "The remaining notes are on the crystal's structure and ground state.", "r²SCAN can give a metal moments that are too large, or that the real one lacks, and can choose the wrong order."], "values": {"anisotropy_constant_MJ_per_m3": -0.22, "anisotropy_energy_meV_per_magnetic_atom": -0.017, "easy_plane_at_right_angles_to": "c", "direction_is_clear_of_the_k_point_error": true, "field_that_turns_it_out_of_the_plane_T": 0.44, "spin_magnetisation_T": 1.28, "orbital_moments_μB": {"spins along c": {"Mn1": 0.013, "Mn2": 0.013, "Ni1": 0.059, "Ni2": 0.037, "Ni3": 0.041, "Ni4": 0.036, "Ni5": 0.05, "Ni6": 0.038, "Pd": 0.033}, "spins along a": {"Mn1": 0.014, "Mn2": 0.012, "Ni1": 0.051, "Ni2": 0.036, "Ni3": 0.041, "Ni4": 0.037, "Ni5": 0.048, "Ni6": 0.037, "Pd": 0.037}}}, "structure": {"cell": {"a": 3.558, "c": 17.847}, "sites": [["Mn", "2g", 0, 0, 0.2032], ["Mn", "2g", 0, 0, 0.4011], ["Ni", "1c", 0.5, 0.5, 0], ["Ni", "2e", 0, 0.5, 0.5], ["Ni", "2h", 0.5, 0.5, 0.2018], ["Ni", "2h", 0.5, 0.5, 0.4006], ["Ni", "4i", 0, 0.5, 0.1031], ["Ni", "4i", 0, 0.5, 0.3017], ["Pd", "1a", 0, 0, 0]], "relaxed_in": "r²SCAN", "starting_structure": "a calculated one from the Alexandria database"}, "ground_state": {"method": "r²SCAN", "program": "dft", "energy_above_hull_meV_per_atom": 27, "magnetic_order": "ferromagnetic"}, "notes_on_the_results": {"notes": ["Spin–orbit coupling is added to the collinear state by second variation. In r²SCAN the spin moments within atomic spheres are Mn1 3.56, Mn2 3.55, Ni1 0.81, Ni2 0.73, Ni3 0.78, Ni4 0.73, Ni5 0.79, Ni6 0.75, Pd 0.26 μB. The magnetic atoms are taken to be those of Mn1, Mn2, Ni1, Ni2, Ni3, Ni4, Ni5 and Ni6.", "The spins lie in the plane at right angles to c. Along c they cost 0.0167 meV per magnetic atom more, so K = −0.224 MJ/m³, to within about 0.027 from the k-points and how they are summed.", "In meV per magnetic atom, the energy along a less that along c is made of −0.0155 from spin–orbit coupling in second variation with smearing, +0.0026 from removing the smearing and −0.0037 from the dipolar fields between the atoms (without a sample's shape). Half the change in each element's spin–orbit energy is Mn −0.0021, Ni +0.0122, Pd −0.0257. That splits what two elements cause together equally between them, and would add up to the first part if second order were exact.", "Orbital moments are means over a site's atoms, projected on orthogonalised (Löwdin) atomic orbitals, in second variation, and positive where parallel to the atom's spin.", "As a magnet it has no easy axis, and so no magnetic hardness.", "The dipolar part is summed over the spin density of the run without spin–orbit coupling. It leaves out each atom's field on itself, taking an atom to be all the points that lie nearest to it.", "In its projected form, r²SCAN sees the spin density only along the direction that is being tested, so a tilt of the spins away from that direction has no exchange field.", "The finest k-mesh has 2,904 points. The directions' energies are summed on it by tetrahedra, which have no smearing but converge more slowly with the k-mesh. The density, the spin and orbital moments and the elements' shares have a Gaussian smearing of 0.1 eV. The PAW data and the cutoff, of 528 eV, are the defaults of the DFT code."]}, "run_times": {"this_property": ["r²SCAN single point (20 atoms, 363 k-points, spin-polarised): 52 s on 8 vCPUs (Intel Xeon).", "NumPy and SciPy, dipolar sum over the spin density: 9 s on 8 vCPUs (Intel Xeon).", "r²SCAN single point with force-theorem magnetic anisotropy, continued from the converged state (20 atoms, 363 k-points, 2,904-point k-mesh for the non-self-consistent bands, spin-polarised): 11 min on 8 vCPUs (Intel Xeon).", "Together these used 93 vCPU-minutes."]}}